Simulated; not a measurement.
{"formula": "Mg2Si", "space_group": "Fm-3m", "property": "surface energy and band edges", "of": {"face": "(1 1 1)", "termination": "Mg, with Si at 0.92 Å beneath it as cut"}, "method": {"name": "r²SCAN on a slab, with HSE06 for the band edges that are marked so", "program": "dft", "known_error": "In our tests on ten faces, ionisation energies were on average 0.4 eV off in HSE06 and 0.8 in r²SCAN, and up to 1.1 and 1.7 too low (MgO), and seven faces' affinities 0.3 and 0.4 eV off on average, and up to 0.9 and 1.2; the surface energy is untested."}, "notes": ["The cut breaks 17.2 Mg–Mg (3.17 Å) and 11.5 Mg–Si (2.74 Å) bonds per nm², for the two new faces together.", "The Mg–Mg pairs were taken for bonds by their distances alone. Here those atoms are at most weakly bonded to each other, so those pairs are better read as contacts.", "The slab is bare and stoichiometric. A learned potential (PET-OMat) chose its cut and starting positions, from which r²SCAN relaxed it, with its middle held. A reconstruction may have been missed."], "caution": "The crystal's structure or ground state is in some doubt; see the notes after the results.", "values": {"surface_energy_J_per_m2": 0.67, "ionisation_energy_eV": 3.24, "electron_affinity_eV": 2.8, "ionisation_energy_hse06_eV": 3.35, "electron_affinity_hse06_eV": 2.79, "gap_at_face_eV": 0.44, "tensile_surface_stress_averaged_over_directions_N_per_m": 0.6, "outer_atoms_move_out_from_slab_middle_A": {"Mg": -0.2}}, "structure": {"cell": {"a": 6.338}, "sites": [["Mg", "8c", 0.25, 0.25, 0.25], ["Si", "4a", 0, 0, 0]], "relaxed_in": "r²SCAN", "starting_structure": "a measured one from the Crystallography Open Database", "slab": {"atoms": 18, "thickness_A": 22.0, "surface_cell": {"a": 4.48, "b": 4.48, "gamma": 120.0}}}, "ground_state": {"method": "r²SCAN", "program": "dft", "energy_above_hull_meV_per_atom": 0, "magnetic_order": "none"}, "notes_on_the_results": {"notes": ["The remaining notes are on the crystal's structure and ground state.", "In r²SCAN, a gap as narrow as this crystal's is often half the real one, or less."]}, "run_times": {"this_property": ["The learned potential PET-OMat, first guess at the structure, which DFT may not use (3 atoms): 10 s on 4 vCPUs (Intel Xeon).", "The learned potential PET-OMat, screening and relaxations of candidate slabs, 3 runs (at most 128 atoms): from 29 s (1 face) to 94 s (8 faces) on 16 vCPUs (AMD EPYC), summing to 2.9 min.", "r²SCAN relaxation in a fixed cell (12 atoms, 25 k-points, cell with vacuum, 4 steps): 13 s on 4 vCPUs (AMD EPYC).", "r²SCAN relaxation in a fixed cell, 6 runs (cell with vacuum): from 5 s (18 atoms, 25 k-points, 2 steps) to 70 s (60 atoms, 10 k-points, 3 steps) on 16 vCPUs (AMD EPYC), summing to 3.2 min.", "r²SCAN relaxation in a fixed cell (42 atoms, 10 k-points, cell with vacuum, 3 steps): 7 s on one H100 GPU.", "r²SCAN single point, 10 runs: from 3 s (3 atoms, 525 k-points) to 7.9 min (42 atoms, 21 k-points, cell with vacuum) on 4 vCPUs, summing to 10 min.", "r²SCAN single point, 6 runs (cell with vacuum): from 8 s (30 atoms, 8 k-points) to 45 s (60 atoms, 21 k-points) on 16 vCPUs (AMD EPYC), summing to 2.0 min.", "r²SCAN single point with band energies, 4 runs (cell with vacuum): from 5 s (18 atoms, 49 k-points, bands at 16 k-points) to 87 s (60 atoms, 21 k-points, bands at 21 k-points) on 16 vCPUs (AMD EPYC), summing to 2.6 min.", "r²SCAN single point with band energies, 2 runs (3 atoms, bands at 1 k-point): 1 s (6×6×6 k-mesh) and 1 s (7×7×7 k-mesh) on 4 vCPUs (AMD EPYC).", "HSE06 single point with band energies (3 atoms, 6×6×6 k-mesh, bands at 1 k-point): 5 s on 16 vCPUs (Intel Xeon).", "HSE06 single point, 4 runs (cell with vacuum): from 59 s (12 atoms, 16 k-points) to 19 min (42 atoms, 8 k-points) on 16 vCPUs (AMD EPYC), summing to 33 min.", "Together these used 12 vCPU-hours and 7 s of an H100.", "These runs were for 4 cuts of its faces together."]}}